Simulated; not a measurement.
{"formula": "C10H9BrClNO2", "space_group": "P2_1", "property": "band gap", "method": {"name": "HSE06, without phonons or spin–orbit coupling, but for the values that name the coupling", "program": "dft", "known_error": "In our tests on crystals of molecules or rare-gas atoms, HSE06's gap was 2 to 4.6 eV narrower than our G₀W₀'s and 3.8 narrower than one measured band gap, though 0.3 above one edge of absorption."}, "notes": ["Coordinates of k are in the reciprocal axes of the conventional cell."], "structure": {"cell": {"a": 5.86, "b": 7.578, "c": 11.239, "beta": 95.91}, "sites": [["C", "2a", 0.0009, 0, 0.0615], ["C", "2a", 0.0327, 0.9372, 0.3784], ["C", "2a", 0.0393, 0.7422, 0.3396], ["C", "2a", 0.0617, 0.555, 0.7258], ["C", "2a", 0.0815, 0.0721, 0.1719], ["C", "2a", 0.126, 0.0145, 0.9633], ["C", "2a", 0.2925, 0.1599, 0.1837], ["C", "2a", 0.3341, 0.1031, 0.9773], ["C", "2a", 0.3909, 0.8154, 0.4326], ["C", "2a", 0.4198, 0.1749, 0.0867], ["H", "2a", 0.0222, 0.7271, 0.2424], ["H", "2a", 0.0797, 0.453, 0.5505], ["H", "2a", 0.0599, 0.9598, 0.8776], ["H", "2a", 0.0909, 0.1638, 0.6226], ["H", "2a", 0.164, 0.4337, 0.9494], ["H", "2a", 0.2317, 0.5045, 0.7577], ["H", "2a", 0.3306, 0.0795, 0.4648], ["H", "2a", 0.3556, 0.2221, 0.2676], ["H", "2a", 0.4187, 0.7455, 0.9047], ["O", "2a", 0.2629, 0.6788, 0.3852], ["O", "2a", 0.4117, 0.2934, 0.5235], ["N", "2a", 0.2705, 0.9664, 0.422], ["Br", "2a", 0.4985, 0.1371, 0.8417], ["Cl", "2a", 0.1178, 0.7732, 0.6668]], "relaxed_in": "r²SCAN+rVV10", "starting_structure": "a measured one from the Crystallography Open Database"}, "values": {"band_gap_eV": 4.91, "gap_type": "direct", "valence_top_at": "zone-boundary point k = (0.5, 0, −0.5)", "conduction_bottom_at": "zone-boundary point k = (0.5, 0, −0.5)", "least_direct_gap_eV": 4.91, "band_gap_with_spin_orbit_eV": 4.91}, "ground_state": {"method": "r²SCAN+rVV10", "program": "dft", "energy_above_hull_meV_per_atom": 259, "band_gap_eV": 4.12, "magnetic_order": "none"}, "notes_on_the_results": {"notes": ["Spin–orbit coupling doesn't change the gap in r²SCAN on this structure, and so is taken not to change HSE06's."]}, "run_times": {"this_property": ["HSE06 single point with band energies (48 atoms, 18 k-points, bands at 6 k-points): 37 s on 16 vCPUs (Intel Xeon).", "r²SCAN single point, 2 runs (48 atoms): 9 s (24 k-points) and 20 s (90 k-points) on 16 vCPUs (AMD EPYC).", "r²SCAN single point with band energies, 3 runs (48 atoms, 24 k-points): from 10 s (bands at 22 k-points) to 34 s (bands at 76 k-points) on 16 vCPUs (AMD EPYC), summing to 60 s.", "r²SCAN+SOC single point with band energies (48 atoms, 24 k-points, with a search for the band edges over many further k-points): 91 s on 16 vCPUs (AMD EPYC).", "Together these used 58 vCPU-minutes.", "Of these, the runs added for a study of the band edges with spin–orbit coupling (methods run: r²SCAN, r²SCAN+SOC) used 48 vCPU-minutes.", "A calculation may also rest on runs that weren't added for it."]}}